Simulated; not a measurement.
{"formula": "BaBiO3", "space_group": "C2/m", "property": "Seebeck coefficient against doping and temperature", "of": {"carriers": "electrons"}, "method": {"name": "Boltzmann equation at a constant relaxation time, on r²SCAN's bands with spin–orbit coupling", "program": "The DFT code and BoltzTraP2 26.3.1", "known_error": "In our tests on 18 doped crystals with gaps under 1 eV in r²SCAN, it missed 76 measured coefficients by 24 μV/K in the median, and nine in ten by under 100."}, "notes": ["BoltzTraP2 interpolated the bands from 640 k-points that symmetry leaves distinct, and misses further points near the edges by about 1 meV.", "The undoped values hang on the gap, and the coefficient above all on the assumption that electrons and holes have the same relaxation time.", "Each mass is that of one parabolic band with as many electrons and the same conductivity or Seebeck coefficient. Those are of the electrons alone, and count the undoped crystal's own among them.", "The values without an axis are for grains of all orientations side by side. In so low a symmetry the axes are the conductivity's principal ones, which are found anew at each doping and temperature.", "While one sign of carrier conducts, the coefficient depends on how the relaxation time changes with energy, and not on its length. The second set of values has scattering in proportion to the density of states, which in doped crystals missed measurements by more, nearly always falling short, and sometimes had the wrong sign.", "Doping only moves the Fermi level in the static crystal's bands, which is crude at 10²¹ per cm³. Phonon drag and polarons are left out, and whether the crystal can be so doped or so heated isn't calculated."], "caution": "Some of these results are doubtful; see the notes after them.", "structure": {"cell": {"a": 10.641, "b": 6.15, "c": 6.207, "beta": 125.33}, "sites": [["Ba", "4i", 0.2489, 0, 0.7425], ["Bi", "2a", 0, 0, 0], ["Bi", "2d", 0, 0.5, 0.5], ["O", "4i", 0.2606, 0, 0.1886], ["O", "8j", 0.0396, 0.2577, 0.3011]], "relaxed_in": "r²SCAN", "starting_structure": "a measured one from the Crystallography Open Database"}, "values": {"net_doping_per_cm3": [1e+18, 1e+19, 1e+20, 1e+21], "seebeck_coefficient_microvolt_per_K": {"300 K": [-320, -191, -71, null], "600 K": [-80, -167, -136, null], "900 K": [-61, -89, -166, -70]}, "seebeck_coefficient_with_scattering_by_density_of_states_microvolt_per_K": {"300 K": [-284, -129, -21, null], "600 K": [-202, -178, -63, null], "900 K": [-150, -147, -97, -21]}, "seebeck_coefficient_by_axis_microvolt_per_K": {"best conducting": {"300 K": [-318, -184, -66, null], "600 K": [-89, -167, -127, null], "900 K": [-66, -92, -156, -67]}, "second": {"300 K": [-357, -202, -72, null], "600 K": [7, -210, -138, null], "900 K": [-10, -45, -172, -75]}, "third": {"300 K": [-282, -194, -78, null], "600 K": [-163, -122, -149, null], "900 K": [-110, -132, -172, -68]}}, "conductivity_over_relaxation_time_1e18_per_ohm_m_s": {"300 K": [0.13, 1.1, 9.9, null], "600 K": [1.3, 1.7, 9.6, null], "900 K": [4.4, 4.6, 9.9, 71]}, "conductivity_over_relaxation_time_by_axis_1e18_per_ohm_m_s": {"best conducting": {"300 K": [0.18, 1.5, 13, null], "600 K": [1.7, 2.2, 12, null], "900 K": [5.5, 5.8, 12, 79]}, "second": {"300 K": [0.1, 0.93, 9.2, null], "600 K": [1.1, 1.4, 8.9, null], "900 K": [4.0, 4.1, 9.1, 69]}, "third": {"300 K": [0.092, 0.77, 7.5, null], "600 K": [0.99, 1.4, 7.6, null], "900 K": [3.6, 3.9, 8.4, 65]}}, "undoped_seebeck_coefficient_microvolt_per_K": {"300 K": -118, "600 K": -66, "900 K": -58}, "undoped_seebeck_coefficient_with_scattering_by_density_of_states_microvolt_per_K": {"300 K": -365, "600 K": -205, "900 K": -151}, "undoped_seebeck_coefficient_by_axis_microvolt_per_K": {"best conducting": {"300 K": -140, "600 K": -76, "900 K": -63}, "second": {"300 K": 61, "600 K": 24, "900 K": -6}, "third": {"300 K": -310, "600 K": -154, "900 K": -107}}, "undoped_conductivity_over_relaxation_time_1e18_per_ohm_m_s": {"300 K": 0.053, "600 K": 1.2, "900 K": 4.3}, "undoped_conductivity_over_relaxation_time_by_axis_1e18_per_ohm_m_s": {"best conducting": {"300 K": 0.076, "600 K": 1.6, "900 K": 5.4}, "second": {"300 K": 0.048, "600 K": 1.1, "900 K": 4.0}, "third": {"300 K": 0.036, "600 K": 0.95, "900 K": 3.6}}, "undoped_carriers_of_each_sign_per_cm3": {"300 K": 3.4e+17, "600 K": 8.5e+18, "900 K": 3.2e+19}, "fermi_level_above_the_conduction_band_bottom_eV": {"300 K": [-0.04, 0.03, 0.18, null], "600 K": [-0.03, 0.0, 0.16, null], "900 K": [0.0, 0.02, 0.13, 0.5]}, "conductivity_mass_in_electron_masses": {"300 K": [0.26, 0.26, 0.28, null], "600 K": [0.28, 0.28, 0.29, null], "900 K": [0.3, 0.3, 0.31, 0.4]}, "seebeck_mass_in_electron_masses": {"300 K": [0.39, 0.42, 0.52, null], "600 K": [0.48, 0.49, 0.58, null], "900 K": [0.58, 0.59, 0.64, 0.8]}, "highest_power_factor_over_relaxation_time_1e10_W_per_m_K2_s": {"300 K": 6.3, "600 K": 22, "900 K": 41}, "doping_at_that_power_factor_per_cm3": {"300 K": 3e+20, "600 K": 3e+20, "900 K": 4e+20}, "seebeck_coefficient_at_that_power_factor_microvolt_per_K": {"300 K": -52, "600 K": -88, "900 K": -110}, "with_a_coefficient_of_at_least_100_microvolt_per_K": {"highest_power_factor_over_relaxation_time_1e10_W_per_m_K2_s": {"300 K": 4.6, "600 K": 21}, "doping_at_that_power_factor_per_cm3": {"300 K": 4e+19, "600 K": 2e+20}, "seebeck_coefficient_at_that_power_factor_microvolt_per_K": {"300 K": -112, "600 K": -101}}, "gap_of_these_bands_eV": 0.22}, "ground_state": {"method": "r²SCAN", "program": "dft", "energy_above_hull_meV_per_atom": 0, "magnetic_order": "none"}, "notes_on_the_results": {"notes": ["The undoped crystal's own electrons and holes change the coefficient by 10 μV/K or more up to 10¹⁸ per cm³ at 300 K, up to 10¹⁹ at 600 K and up to 10²⁰ at 900 K, and the second set's often at heavier doping and lower temperature too. Those values hang on the gap, and on giving electrons and holes the same relaxation time. r²SCAN usually makes a gap too narrow. HSE06 gives these bands a gap of 0.59 eV.", "The bands have a gap of 0.22 eV, against a gap of 0.29 eV without spin–orbit coupling.", "Within 0.3 eV of their bottom, the conduction bands have minima at the zone-boundary point k = (0, 0, 0.5) (one valley), at the zone-boundary point k = (1, 0, −0.5) (one valley, 0.03 eV higher) and at the zone-boundary point k = (0.5, 0.5, 0) (2 valleys, 0.20 eV higher). Here k is in the reciprocal axes of the conventional cell. Valleys with a barrier of under 15 meV between them count as one.", "A null Seebeck coefficient at one doping is where the Fermi level would lie over 0.5 eV beyond the gap, which wasn't calculated.", "The highest power factor is sought among the dopings of 10¹⁷ to 10²¹ per cm³ that give the coefficient the carriers' own sign, and leave the Fermi level within 0.5 eV of the gap. At 300 and 600 K its coefficient is under 100 μV/K in size, so the carriers' own conduction of heat would leave a poor thermoelectric.", "The remaining notes are on the crystal's structure and ground state.", "In r²SCAN, a gap as narrow as this crystal's is often half the real one, or less."]}, "run_times": {"this_property": ["r²SCAN+SOC single point with band energies, 4 runs (10 atoms, 5×5×5 k-mesh): from 24 s (bands at 58 k-points) to 3.3 min (bands at 259 k-points) on 16 vCPUs, summing to 7.0 min.", "BoltzTraP2, band interpolation and Boltzmann transport (10 atoms, 2 bands, 640 irreducible k-points): 23 s on 4 vCPUs (Intel Xeon).", "BoltzTraP2, band interpolation and search for valleys (10 atoms, 2 bands, 640 irreducible k-points): 22 s on 4 vCPUs (Intel Xeon).", "Together these used 1.9 vCPU-hours."]}}